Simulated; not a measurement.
{"formula": "Sr2BiRuO6", "space_group": "P2_1/c", "property": "Bader charges", "method": {"name": "r²SCAN, with Bader's analysis of the density", "program": "our DFT code", "known_error": "In our tests on over 100 crystals, our DFT code's and VASP's mean charges of an element differed by 0.01 e in the median, and by about 0.3 e at most, in perchlorates, where our DFT code's match a calculation with all the electrons."}, "notes": ["A Bader charge is not an oxidation state: in a salt it's usually smaller, and in an alloy it also counts how the atoms share the space.", "Our own script averages the atoms' charges, and gives any maximum of the density on a bond between two like atoms of a non-metal or metalloid to those atoms.", "The values leave out spin–orbit coupling.", "The remaining notes are on the crystal's structure and ground state.", "With spin–orbit coupling a gap in r²SCAN is usually too narrow, so it needn't be nearer the real one than the gap without.", "The magnetic orders were compared without spin–orbit coupling, which is strong on Ru, and can change which is lowest.", "r²SCAN can choose the wrong magnetic order, or give one to a crystal that really has none."], "caution": "The crystal's structure or ground state is in some doubt; see the notes after the results.", "structure": {"cell": {"a": 5.797, "b": 5.945, "c": 10.06, "beta": 124.72}, "sites": [["Sr", "4e", 0.2617, 0.0471, 0.7498], ["Bi", "2a", 0, 0, 0], ["Ru", "2d", 0.5, 0, 0.5], ["O", "4e", 0.1831, 0.0313, 0.272], ["O", "4e", 0.2699, 0.6868, 0.0436], ["O", "4e", 0.369, 0.2277, 0.051]], "relaxed_in": "r²SCAN", "starting_structure": "a calculated one from the Alexandria database"}, "values": {"mean_charges_e": {"Sr": 1.63, "Bi": 1.95, "Ru": 2.1, "O": -1.22}, "mean_basin_volumes_Å3": {"Sr": 16.5, "Bi": 16.6, "Ru": 10.0, "O": 13.8}}, "ground_state": {"method": "r²SCAN", "program": "our DFT code", "energy_above_hull_meV_per_atom": 23, "magnetic_order": "antiferromagnetic"}, "notes_on_the_results": {"notes": ["The remaining notes are on the crystal's structure and ground state.", "Without a U, the gap in r²SCAN of a compound with moments on an open d shell can be several times too narrow."]}, "run_times": {"this_property": ["Our DFT code, r²SCAN single point with Bader charges (20 atoms, 150 k-points, spin-polarised): 52 s on 16 vCPUs (AMD EPYC)."]}}